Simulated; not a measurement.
{"formula": "La2NiIr2", "space_group": "Immm", "property": "orbital make-up of the electronic states", "method": {"name": "r²SCAN, with Löwdin's projections of the states", "program": "our DFT code", "known_error": "In our tests on 61 crystals, our DFT code and VASP agreed within 0.05 eV on a centre and 1 point on a share nine times in ten, but another choice of orbitals often changes a share by 10 to 60% of itself, and typically moves a centre by 0.1 eV, or by 0.3 for an early metal's d and 0.7 for a metal's p."}, "notes": ["Our DFT code projects the states on free atoms' orbitals, made orthogonal by Löwdin's method, and our own script averages over energy, so counts and shares are approximate.", "A shell's centre is the mean energy of the middle 80% of its filled states, over all its element's atoms, and its marks are the means around their 10% and 90% points. Its count includes its share of the bonds, so a formally empty shell has one too.", "Energies are from the Fermi level, and states are counted down to −12 eV, or −17 for La 5d. A shell may have gaps between its marks, so its centre is a mean and needn't be a level. Weight in a distant band can pull a mark far out, and the centre too.", "Densities of states are of both spins, and are converged to about 5%, except beside narrow peaks and in dips. Those at the Fermi level are averaged over about 0.1 eV, so beside a steep edge they take in its tail.", "The rest of the states lies in shells that aren't named, such as most elements' outer s, or in no orbital, as between the atoms. Most metals' empty p shells aren't projected on, so their neighbours' counts and shares take in part of that weight.", "The d shell of La is wide enough to take in part of the neighbours' states, so its weight in the filled states and at the Fermi level can be too high.", "The f shell of La is empty in the free atom, so its count is mixed in from other states, and its weight in the filled states and at the Fermi level depends much on the projection.", "These states are calculated without spin–orbit coupling, which would split Ir 5d."], "structure": {"cell": {"a": 4.28, "b": 5.672, "c": 8.653}, "sites": [["La", "4i", 0, 0, 0.3047], ["Ni", "2b", 0, 0.5, 0.5], ["Ir", "4g", 0, 0.242, 0]], "relaxed_in": "r²SCAN", "starting_structure": "a calculated one from the Alexandria database"}, "values": {"filled_shells": {"La 5d": {"electrons_per_atom": 2.2, "centre_eV": -2.7, "lower_mark_eV": -4.8, "upper_mark_eV": -0.6}, "La 4f": {"electrons_per_atom": 0.2, "centre_eV": -2.05, "lower_mark_eV": -3.8, "upper_mark_eV": -0.5}, "Ni 3d": {"electrons_per_atom": 8.8, "centre_eV": -1.58, "lower_mark_eV": -3.4, "upper_mark_eV": -0.6}, "Ir 5d": {"electrons_per_atom": 8.0, "centre_eV": -2.63, "lower_mark_eV": -4.1, "upper_mark_eV": -0.9}}, "states_at_the_fermi_level_per_eV_per_atom": 0.43, "mean_states_per_eV_per_atom_in_ranges_from_the_fermi_level": {"−1.5 to 0 eV": 1.36, "−0.3 to 0 eV": 0.43, "0 to 0.3 eV": 0.52, "0 to 1.5 eV": 0.8}, "shares_at_the_fermi_level_percent": {"La 5d": 33, "Ni 3d": 25, "Ir 5d": 23, "La 4f": 3, "the rest": 16}, "states_at_the_fermi_level_per_eV_per_atom_of_its_element": {"La 5d": 0.35, "La 4f": 0.034, "Ni 3d": 0.53, "Ir 5d": 0.24}}, "ground_state": {"method": "r²SCAN", "program": "our DFT code", "energy_above_hull_meV_per_atom": 43, "magnetic_order": "none"}, "notes_on_the_results": {"notes": ["Within 1.5 eV of the Fermi level the density of states, per eV and atom and averaged over about 0.1 eV, is highest (2.31) at −0.75 eV. It stays above half of that from −1.83 to −0.58 eV, which reaches beyond those 1.5 eV. Within 1.5 eV of the Fermi level it is lowest (0.40) at −0.10 eV."]}, "run_times": {"this_property": ["Our DFT code, r²SCAN single point with density of states (5 atoms, 10×10×10 k-mesh, 19×19×19 k-mesh for the density of states): 28 s on 16 vCPUs (AMD EPYC)."]}}